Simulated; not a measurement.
{"formula": "Tl3InF4", "space_group": "Pmn2_1", "property": "Bader charges", "method": {"name": "r²SCAN+rVV10, with Bader's analysis of the density", "program": "our DFT code", "known_error": "In our tests on over 100 crystals, our DFT code's and VASP's mean charges of an element differed by 0.01 e in the median, and by about 0.3 e at most, in perchlorates, where our DFT code's match a calculation with all the electrons."}, "notes": ["A Bader charge is not an oxidation state: in a salt it's usually smaller, and in an alloy it also counts how the atoms share the space.", "Our own script averages the atoms' charges, and gives any maximum of the density on a bond between two like atoms of a non-metal or metalloid to those atoms.", "The values leave out spin–orbit coupling.", "The remaining notes are on the crystal's structure and ground state.", "Without spin–orbit coupling, the gap in r²SCAN+rVV10 of a halide of Tl or Pb is typically about 10% too narrow.", "With spin–orbit coupling a gap in r²SCAN+rVV10 is usually too narrow, so it needn't be nearer the real one than the gap without."], "structure": {"cell": {"a": 9.628, "b": 5.995, "c": 5.571}, "sites": [["Tl", "2a", 0, 0.2178, 0], ["Tl", "4b", 0.2496, 0.7569, 0.0257], ["In", "2a", 0, 0.7612, 0.503], ["F", "2a", 0, 0.4089, 0.3987], ["F", "2a", 0, 0.625, 0.8733], ["F", "4b", 0.2405, 0.6537, 0.5767]], "relaxed_in": "r²SCAN+rVV10", "starting_structure": "a calculated one from the Alexandria database"}, "values": {"mean_charges_e": {"Tl": 0.76, "In": 0.92, "F": -0.8}, "mean_basin_volumes_Å3": {"Tl": 27.2, "In": 24.6, "F": 13.7}}, "ground_state": {"method": "r²SCAN+rVV10", "program": "our DFT code", "energy_above_hull_meV_per_atom": 37, "magnetic_order": "none"}, "run_times": {"this_property": ["Our DFT code, r²SCAN+rVV10 single point with Bader charges (16 atoms, 120 k-points): 45 s on 4 vCPUs (Intel Xeon)."]}}